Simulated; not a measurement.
{"step": "HCOOH* → HCOO* + H*", "covered_by": "N(CH3)2*, 3 in the cell, or 2.7 a nm²", "face": "Mo(110)", "about": "Part of a network of reactions for the thermal atomic layer deposition of Mo on itself. The slab was cut from the crystal at rev-vdW-DF2's lattice (a = 3.149 Å), and is 6.7 Å thick, with its lowest 50% of atoms held. In rev-vdW-DF2's tests of this slab with Cl, CO and an adatom, a finer k-mesh than the energies' moved an energy of adsorption by up to 0.03 eV (1.5%), a wider cell (where the site was the same) by 0.02 eV (0.8%), and more held layers by 0.02 eV (0.9%), where the percentages are of those energies' mean size. ", "method": "Plane-wave PAW DFT in our DFT code. rev-vdW-DF2 made the structures and vibrations, from starts that learned potentials proposed, and r²SCAN+rVV10, optB88-vdW and RPBE are single points on those structures. optB88-vdW is close kin to rev-vdW-DF2, so their agreement shows little. RPBE has no dispersion, so it binds large fragments too weakly, to the slab and to each other. A star marks what is adsorbed. Energies are electronic, with no zero-point energy unless they say so. PET-MAD ran with D3 dispersion. The slab is Mo64, with its lowest 32 atoms held, in a cell of 1.12 nm² by 22.5 Å, with a dipole correction. Its k-mesh is 2×2 shifted for structures and 3×3 for energies, which are extrapolated from a Gaussian smearing of 0.2 eV. Each energy had a search for lower electronic states. rev-vdW-DF2's also tested for a magnet, and the other methods have spin only where it found one. In a bond or a structure the slab's atoms are marked (s) and the layer's (l), and z is from the slab's highest atom under the layer alone. Atoms count as bonded within 1.22 times the sum of their covalent radii plus 0.1 Å, and hollows of different stacking aren't told apart. Wavenumbers are with the slab held still, so by the reduced mass the stretch of a bond to one of its atoms is too low, by up to about half where that atom is much the lighter. The layer is held still too, so the stretch of a heavy atom's bond to one of its light atoms can be several times too low. The layer's copies are spectators, and whatever the equation names is added to them. Every structure has that same count, which stay whole on the slab but are arranged anew, and its energy is taken against the layer alone, as its own search arranged it, which needn't be the lowest way. What is added can squeeze the spectators into the rest of a small cell, which can cost more than on a wide face at this coverage. Only a metal atom that is added, bare or in a complex, may bond to spectators, and not if one of its ligands is their like. Any other bond to one counts as another species, and so as another step. Whether such a layer would form, or last at a process's temperature, isn't tested here. Each reactant and product is at its lowest found, in a cell of its own with the whole layer.", "the_layer_alone_in_rev-vdW-DF2": {"copies_by_their_bonds": {"N to 2 Mo": 3}}, "search": "The learned potential PET-MAD began 18 scans and 40 guesses with the bonds half made, tried tops in 64 further arrangements of the spectators, and refined the lowest. DFT tried 3 of its lowest paths, and a lower one may exist. Moves between sites, of the spectators too, are taken to be faster than the step.", "known_errors": ["Against 15 barriers of small molecules on Ru, Rh, Ir and NiAl, derived from measurements (three are those of functionals that match molecular beams, one of them RPBE), the mean absolute error was 0.41 eV (46% of the mean size) in rev-vdW-DF2, 0.50 (55%) in r²SCAN+rVV10, 0.35 (39%) in optB88-vdW and 0.16 (18%) in RPBE. On average rev-vdW-DF2 put the 7 from the gas 0.56 eV (77%) too low, the 5 splittings on the surface 0.29 eV (31%) too low and the 3 recombinations 0.28 eV (22%) too high. In rev-vdW-DF2, 29 differences between them of over 0.2 eV (0.87 on average) were 58% off, and 86% had the right sign. So rev-vdW-DF2 missed our pass mark (0.2 eV and 25%, with differences under 50% off and 85% right in sign). RPBE met it. Trends between faces are barely tested. No measured case had a halogen, a precursor or a large ligand, or was on Mo or a silicide.", "That check is of clean faces. Among spectators only two values were checked, water's binding among O on Ru and CO's barrier to burning among O on Rh (with 0.44 of a layer, against the measured 0.5), and the mean absolute error was 0.18 eV (20% of the mean size) in rev-vdW-DF2, 0.33 (37%) in r²SCAN+rVV10, 0.18 (21%) in optB88-vdW and 0.27 (30%) in RPBE. These are too few for a pass.", "A lower arrangement may exist. A fragment that is no step's reactant has seldom had such a start.", "Of 161 random states and tops on covered faces, a search twice as long from another seed found one lower by over 0.1 eV for 29 (18%), by 1.12 eV at most, and only a higher one for 25. It found one for 1 of the 2 that had none.", "In 14 random cases with no spin in the narrower cells, VASP's r²SCAN+rVV10 gave the saddles' heights over their two ends within 0.008 eV of this program's on average (1.0% of their mean size), and 0.04 eV at worst."], "outcome": "The top is a saddle that was converged on DFT's forces, with a negative curvature along its mode. DFT relaxations from its two sides gave the structures before and after it. Those could stop at 0.05 eV/Å, so either may be a shelf and no true minimum.", "top_above_the_reactants_eV": {"covered": {"rev-vdW-DF2": 0.36, "r²SCAN+rVV10": 0.36, "optB88-vdW": 0.44, "RPBE": 0.37, "range": "0.08 eV, 21% of their mean size (0.08 eV without RPBE)"}, "clean": {"rev-vdW-DF2": 0.6, "r²SCAN+rVV10": 0.62, "optB88-vdW": 0.68, "RPBE": 0.6}}, "top_above_the_free_molecule_eV": {"covered": {"rev-vdW-DF2": -1.21, "r²SCAN+rVV10": -1.46, "optB88-vdW": -1.18, "RPBE": -0.06, "range": "1.40 eV, 143% of their mean size (0.28 eV without RPBE)", "signs": "agree"}, "clean": {"rev-vdW-DF2": -1.09, "r²SCAN+rVV10": -1.32, "optB88-vdW": -1.04, "RPBE": -0.07}}, "top_above_the_products_eV": {"covered": {"rev-vdW-DF2": 1.78, "r²SCAN+rVV10": 1.88, "optB88-vdW": 1.84, "RPBE": 1.78, "range": "0.10 eV, 5% of their mean size (0.10 eV without RPBE)"}, "clean": {"rev-vdW-DF2": 1.74, "r²SCAN+rVV10": 1.86, "optB88-vdW": 1.79, "RPBE": 1.66}}, "reaction_energy_eV": {"covered": {"rev-vdW-DF2": -1.42, "r²SCAN+rVV10": -1.52, "optB88-vdW": -1.4, "RPBE": -1.41, "range": "0.12 eV, 8% of their mean size (0.12 eV without RPBE)", "signs": "agree"}, "clean": {"rev-vdW-DF2": -1.14, "r²SCAN+rVV10": -1.24, "optB88-vdW": -1.11, "RPBE": -1.06}}, "rise_of_the_top_from_the_clean_face_eV": {"rev-vdW-DF2": -0.12, "r²SCAN+rVV10": -0.15, "optB88-vdW": -0.14, "RPBE": 0.01, "range": "0.16 eV, 152% of their mean size (0.03 eV without RPBE)", "signs": "too near zero to tell"}, "rates": {"about": "By transition-state theory, at kT/h over the highest in free energy of the top and the two sides, with no tunnelling, diffusion or count of equivalent paths. Where two fragments meet, a constant is per site, and is to be multiplied by both coverages. The adsorbate's atoms vibrate harmonically on a rigid slab, with imaginary modes and those under 50 cm⁻¹ raised to that, which understates the entropy of what is loosely bound. They leave out the layer's own vibrations and the entropy of its arrangements.", "°C": [200, 300, 400], "forward": {"rev-vdW-DF2_zero_point_change_to_the_top_eV": -0.18, "rev-vdW-DF2_prefactor_over_the_top_at_300_°C_per_s": "9.4e+12", "log10_rate_constant_per_s": {"rev-vdW-DF2": [11.0, 11.4, 11.6], "r²SCAN+rVV10": [11.0, 11.4, 11.6], "optB88-vdW": [10.1, 10.7, 11.0], "RPBE": [10.9, 11.3, 11.6], "range": [0.9, 0.7, 0.6], "range_without_RPBE": [0.9, 0.7, 0.6]}}, "backward": {"rev-vdW-DF2_zero_point_change_to_the_top_eV": -0.05, "rev-vdW-DF2_prefactor_over_the_top_at_300_°C_per_s": "1.4e+13", "log10_rate_constant_per_s": {"rev-vdW-DF2": [-5.3, -2.0, 0.3], "r²SCAN+rVV10": [-6.3, -2.9, -0.5], "optB88-vdW": [-6.0, -2.6, -0.2], "RPBE": [-5.3, -2.0, 0.3], "range": [1.0, 0.9, 0.8], "range_without_RPBE": [1.0, 0.9, 0.8]}}, "from_the_gas": {"about": "Of an ideal gas that is trapped at every collision, and then either leaves or takes this step, on 15 sites a nm². It assumes a free way to where the path begins, which may be a ready hole in the layer, so the real chance may be orders of magnitude lower.", "collisions_per_site_and_s_at_10_Pa": [12000.0, 11000.0, 10000.0], "log10_chance_per_collision_if_the_way_in_is_free": {"rev-vdW-DF2": [0.0, 0.0, 0.0], "r²SCAN+rVV10": [0.0, 0.0, 0.0], "optB88-vdW": [0.0, 0.0, 0.0], "RPBE": [-2.7, -3.0, -3.2], "range": [2.7, 3.0, 3.2], "range_without_RPBE": [0.0, 0.0, 0.0]}}}, "in_rev-vdW-DF2": {"apart": {"HCOOH*": "O to 2 Mo; C to 1 Mo; O to 1 Mo", "H*": "H to 3 Mo", "HCOO*": "O to 2 Mo (×2); C to 2 Mo"}, "along_the_path": {"before": {"eV_against_the_top_on_the_structures_mesh": -0.3, "parting_O4–H5_Å": 0.99, "bonded": "O to 2 Mo; C to 3 Mo; O to 1 Mo"}, "top": {"eV_against_the_top_on_the_structures_mesh": 0.0, "parting_O4–H5_Å": 1.25, "bonded": "O to 2 Mo; C to 2 Mo; O to 1 Mo; H to 1 Mo"}, "after": {"eV_against_the_top_on_the_structures_mesh": -1.55, "parting_O4–H5_Å": 2.78, "bonded": "O to 2 Mo; C to 2 Mo; O to 1 Mo; H to 3 Mo"}}, "at_the_top": {"bonds_to_the_slab_Å": {"O1–Mo(s)": [2.1, 2.23], "C2–Mo(s)": [2.43, 2.53], "O4–Mo(s)": [2.19], "H5–Mo(s)": [2.09]}, "own_bonds_Å": {"O1–C2": 1.39, "C2–H3": 1.1, "C2–O4": 1.4, "O4–H5": 1.25}, "bader_charge_e": -1.22, "bader_charges_e": {"O1": -1.09, "C2": 0.69, "H3": 0.05, "O4": -1.01, "H5": 0.14}, "work_function_eV": {"the_layer_alone": 3.48, "with_it": 3.48}, "wavenumbers_cm-1": "1279i 137 164 242 310 370 436 607 843 870 1004 1071 1133 1253 2954", "to_the_nearest_spectators_Å": ["H3–H(l) 2.27", "H5–H(l) 2.40", "O1–H(l) 3.52"], "structure_Å": "O1 0.00 0.00 1.61; C2 0.31 -1.34 1.83; H3 1.03 -1.48 2.65; O4 -0.83 -2.11 2.06; H5 -1.73 -1.62 1.37; Mo(s) -1.49 0.17 -0.05; Mo(s) 1.28 0.05 -0.06; Mo(s) -0.56 -2.61 -0.05; H(l) 1.20 -3.62 3.38; H(l) -3.66 -2.88 2.04; H(l) -2.70 2.20 2.09"}}, "doubts": ["The barrier to getting through the layer from the gas has no estimate here, and may be what limits this step."], "run_times": ["a search for a fragment's layers with the learned potential PET-MAD (136 atoms): 2,316 s on 16 vCPUs (AMD EPYC).", "anneals by molecular dynamics, and relaxations with a learned potential, and not DFT (91 atoms): 99 s on one shared H100.", "relaxations with a learned potential, and not DFT (91 atoms): 2 s on one shared H100.", "rev-vdW-DF2 relaxation of a slab in our DFT code, 5 runs (91 atoms): 76 to 99 s each on 16 vCPUs (AMD EPYC).", "rev-vdW-DF2 single point on a slab in our DFT code, with a search for lower electronic states, 4 runs (91 to 96 atoms): 29 to 574 s each on 16 vCPUs (AMD EPYC, Intel Xeon).", "a search for a fragment's poses with the learned potential PET-MAD (69 atoms): 295 s on 16 vCPUs (AMD EPYC).", "a search for a step's saddles with the learned potential PET-MAD, 2 runs (69 to 96 atoms): 692 to 759 s each on 16 vCPUs (AMD EPYC).", "a search for a fragment's poses among spectators with the learned potential PET-MAD (96 atoms): 809 s on 16 vCPUs (Intel Xeon).", "rev-vdW-DF2 search for a saddle and its ends in our DFT code, with the learned potential PET-MAD choosing the steps (96 atoms): 2,714 s on 16 vCPUs (Intel Xeon).", "r²SCAN+rVV10 single point on a slab in our DFT code, with a search for lower electronic states, 2 runs (91 to 96 atoms): 138 to 415 s each on 16 vCPUs (AMD EPYC, Intel Xeon).", "optB88-vdW single point on a slab in our DFT code, with a search for lower electronic states, 2 runs (91 to 96 atoms): 42 to 137 s each on 16 vCPUs (AMD EPYC, Intel Xeon).", "RPBE single point on a slab in our DFT code, with a search for lower electronic states, 2 runs (91 to 96 atoms): 36 to 41 s each on 16 vCPUs (AMD EPYC).", "rev-vdW-DF2 force constants of an adsorbate by finite differences in our DFT code (96 atoms): 876 s on 16 vCPUs (Intel Xeon)."]}